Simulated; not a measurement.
{"formula": "EuMnO3", "space_group": "Pnma", "property": "the elastic constants, and the bulk, shear and Young's moduli", "method": {"name": "small strains, starting from the crystal as relaxed in r²SCAN", "program": "our DFT code", "run_in": "r²SCAN", "as_run": ["Our DFT code strained the relaxed crystal, in r²SCAN."], "in_general": "The cell is strained slightly along each independent direction, its atoms are relaxed, and the elastic constants are read from the stresses, in the ground state's own method and magnetic order. The moduli are Hill's means for a dense polycrystal at 0 K. They say how a perfect crystal gives at first, and nothing of when it yields or breaks. Our DFT code, VASP or ABINIT gives the forces and stresses, and our own scripts fit the constants to them. Outside our DFT code they also relax the atoms, and they correct VASP's stress for its cutoff.", "caveats": ["The ground state's runs didn't search the filling of the open d or f shell, so a state of lower energy, perhaps with a gap, may have been missed."]}, "notes": ["Our DFT code strained the relaxed crystal, in r²SCAN."], "caution": "Some of these results are doubtful; see the notes after them.", "values": {"bulk_modulus_in_GPa": null, "shear_modulus_in_GPa": null, "Young's_modulus_in_GPa": null}, "structure": {"cell": {"a": 5.42, "b": 7.679, "c": 5.402}, "sites": [["Eu", "4c", 0.0313, 0.25, 0.4953], ["Mn", "4a", 0, 0, 0], ["O", "4c", 0.4898, 0.25, 0.5624], ["O", "8d", 0.2138, 0.5325, 0.7143]], "relaxed_in": "r²SCAN", "starting_structure": "a measured one from the Crystallography Open Database"}, "notes_on_the_results": {"notes": ["Stiffness: no reliable result. A strained cell lies 1.6 meV per atom higher than it would if its stress were linear in the strain, so the stresses give no reliable elastic constants. That can happen where a strain lets an open shell's orbitals or spins settle into another state, or where the crystal is near an instability.", "A linear fit to the stresses all the same gives, in GPa, C₁₁ = 260, C₁₂ = 126, C₁₃ = 123, C₂₂ = 291, C₂₃ = 148, C₃₃ = 297, C₄₄ = 101, C₅₅ = 62.3, C₆₆ = 106 (atoms relaxed under strains of about 2%, x along a and y in the plane of a and b). Hill's mean of those gives a bulk modulus of 182 GPa and a shear modulus of 82.3 GPa. These numbers may be far off, and don't count as results."]}, "run_times": {"this_calculation": ["Our DFT code, r²SCAN relaxation in a fixed cell for the elastic constants, 7 runs (20 atoms, 1,152 k-points, spin-polarised): from 9.1 min (4 steps) to 33 min (5 steps) on 16 vCPUs, summing to 2.5 h."]}}